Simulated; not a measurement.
{"material": "amorphous Zn₄₉In₃₅Ga₁₆ oxide", "nominal_atomic_percent": {"Ga": 7.1, "In": 15.52, "O": 55.65, "Zn": 21.73}, "how_its_cells_were_made": "The learned potential PET-MAD-S 1.6 cooled 6 melts of about 97 atoms (starting temperature 2800 to 3300 K) at 61 to 73 K/ps, with its pressure corrected to DFT's, to 45% of their starting temperature, and then to 300 K in a few ps. VASP, in r²SCAN+rVV10 without spin, then relaxed each glass's atoms and volume at 0 K. Springs kept the hot anions from pairing. So fast a quench leaves more disorder than a real glass has, and the composition may really crystallise or unmix.", "cell": "Number 2 of 6. One cell's values scatter about the glass's.", "atoms_in_the_cell": {"Ga": 7, "In": 15, "O": 54, "Zn": 21}, "structure": {"method": "A learned potential's quench, last relaxed in r²SCAN+rVV10 by our DFT code.", "cubic_cell_side_angstrom": 10.669, "positions_angstrom": {"Ga": [[7.96, 6.76, 7.92], [0.94, 0.15, 9.53], [7.76, 5.7, 4.8], [2.34, 6.3, 0.46], [2.31, 1.76, 4.51], [9.35, 10.53, 7.7], [2.72, 4.29, 6.35]], "In": [[4.54, 9.37, 5.08], [7.6, 4.47, 10.16], [5.26, 3.4, 4.9], [10.27, 8.18, 10.55], [10.66, 7.38, 3.02], [4.87, 6.54, 3.35], [0.51, 5.28, 8.4], [2.15, 4.08, 2.4], [7.42, 10.62, 10.56], [2.84, 7.93, 8.44], [2.14, 9.78, 2.72], [3.46, 0.93, 7.32], [4.97, 8.88, 1.22], [10.49, 1.33, 1.8], [8.31, 3.32, 6.7]], "O": [[8.85, 1.37, 3.24], [5.5, 9.72, 9.96], [6.22, 10.61, 1.7], [6.32, 2.61, 6.52], [3.52, 10.46, 1.28], [6.64, 10.28, 4.79], [9.76, 6.74, 7.74], [9.53, 6.61, 1.34], [3.69, 7.41, 10.58], [5.32, 4.38, 9.69], [0.54, 8.94, 1.6], [0.3, 6.32, 4.85], [1.19, 6.95, 9.73], [5.96, 7.06, 1.54], [4.86, 7.33, 8.15], [2.58, 10.19, 8.85], [4.19, 5.13, 5.6], [0.79, 0.73, 3.65], [1.25, 8.6, 4.24], [10.64, 3.48, 2.26], [8.58, 7.31, 4.41], [7.56, 4.11, 1.48], [5.83, 2.32, 3.21], [7.28, 5.48, 6.65], [7.31, 6.44, 9.63], [2.1, 6.06, 7.15], [2.81, 8.68, 6.42], [10.48, 9.48, 8.95], [4.11, 4.92, 2.33], [8.85, 1.28, 6.3], [2.24, 4.47, 0.17], [6.32, 5.05, 3.91], [8.37, 8.85, 0.29], [7.76, 3.0, 8.75], [1.62, 0.96, 6.22], [10.28, 3.95, 6.93], [9.87, 4.38, 9.88], [10.52, 1.28, 8.46], [4.24, 1.87, 9.07], [8.87, 1.37, 0.41], [1.68, 3.69, 4.82], [3.46, 0.19, 4.16], [5.62, 7.56, 5.07], [7.65, 0.06, 8.4], [7.44, 8.31, 7.16], [1.45, 6.08, 2.07], [2.94, 2.3, 2.82], [9.97, 9.58, 6.13], [1.22, 1.11, 0.33], [2.12, 3.58, 8.0], [8.75, 4.12, 4.63], [5.06, 10.38, 6.93], [3.64, 2.49, 5.87], [3.9, 8.38, 3.08]], "Zn": [[9.81, 0.63, 4.78], [1.24, 9.77, 5.82], [3.92, 0.28, 10.15], [5.78, 4.02, 2.1], [7.73, 7.23, 1.04], [4.45, 1.09, 2.49], [5.82, 2.85, 8.44], [5.24, 6.36, 9.86], [10.62, 4.44, 4.98], [6.84, 0.64, 6.51], [8.62, 3.28, 2.85], [7.38, 8.6, 5.22], [7.08, 0.67, 3.22], [3.37, 3.58, 9.62], [6.0, 9.12, 8.2], [1.95, 7.14, 5.5], [10.38, 4.89, 1.0], [5.31, 6.36, 6.59], [9.92, 7.61, 6.02], [9.52, 2.43, 9.65], [0.71, 2.39, 7.17]]}}, "density": {"method": "The volume that VASP's r²SCAN+rVV10 gave after the learned potential's quench.", "known_error": "It was 4% from the measured density (root mean square) in 45 oxide glasses and dense films.", "g_per_cm3": 6.08}, "thermal_conductivity": {"method": "Calculated by the harmonic theory of Allen and Feldman, in r²SCAN+rVV10 without spin, by our plane-wave PAW DFT code. That relaxed the cell's atoms again at its volume, to 0.003 eV/Å, and found its force constants by perturbation theory, at 500 eV and Γ. They were interpolated to 4×4×4 wavevectors, with the long-ranged forces of the Born charges. A mode's diffusivity sums its couplings to the others by the heat flux, and we gave that sum's delta function a Gaussian's standard deviation of 0.97 meV, which is four spacings of the lower half of the modes. The modes have Bose–Einstein statistics, and the structure is frozen at every temperature. Anharmonicity, the long free paths of sound waves, any electrons' heat and a film's interfaces are left out.", "known_error": "It usually reads low, and it failed its check on films. For about 55 bulk oxide glasses at room temperature, it gave a median 0.8 of the measured value, and 0.65 to 1.1 for eight in ten. About a quarter of those were measured as diffusivities, which we multiplied by our own heat capacities. For 19 oxide and nitride films the median was 0.8 too, but that range was 0.5 to 1.6, and it predicted the changes between one laboratory's films no better than assuming none. In–Zn and In–Ga–Zn oxides read 0.45 to 0.75, and no oxide of Hf or Zr could be checked. Other temperatures are nearly unchecked, and the cold values can be much lower still, as Si₃N₄'s was at 100 K.", "at_300_k_w_per_m_k": 0.825, "along_x_y_and_z_at_300_k_w_per_m_k": [0.894, 0.789, 0.791], "by_temperature_w_per_m_k": {"100 K": 0.478, "150 K": 0.621, "200 K": 0.717, "250 K": 0.781, "300 K": 0.825, "400 K": 0.877, "500 K": 0.905, "600 K": 0.921}}, "dielectric_response": {"method": "Perturbation theory in r²SCAN+rVV10 by our DFT code, on a shifted 2×2×2 mesh, with the ions' part from the harmonic modes at Γ. One soft mode can dominate that part in a cell.", "known_error": "These weren't themselves checked against measurements. In 356 oxide cells both constants were a median 2% above those of a method in VASP, whose static constant erred by about 25% against measured oxides. That one was 1.6 to 1.8 times too high for five of nine films with much La or Zr, and only 0.4 to 0.6 of the four highest measured constants, those of Nb₂O₅, SrTa₂O₆, LaLuO₃ and a bismuth borate.", "electronic_dielectric_constant": 4.3, "static_dielectric_constant": 14.8, "mean_born_charges_e": {"Ga": 2.85, "In": 3.23, "O": -2.09, "Zn": 2.11}}, "run_times": ["r²SCAN+rVV10 relaxation, perturbation theory with a field and Allen–Feldman sums in our DFT code (97 atoms): 561 s on 16 vCPUs (AMD EPYC)."]}